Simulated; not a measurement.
{"formula": "CaB5O8(OH)·H2O", "space_group": "P2_1/c", "property": "relaxed structure and formation energy", "method": {"name": "r²SCAN+rVV10", "program": "dft", "known_error": "On layered crystals in our tests, it missed measured formation enthalpies by 0.08 eV per atom and volumes by 1.9% on average. Its competing phases and elements may have used any of our builds. Put on one zero, their energies agreed within 0.13 meV per atom in nine of ten, but about one magnetic run in fifty ended in another state."}, "notes": ["DFT took every step of the relaxation. No distortion of lower symmetry was looked for, except any that an order of spins or orbitals brings, so the crystal may be unstable against one.", "The hull is built from a list of measured and predicted phases of these elements, in the same method. Most of those were relaxed by a learned potential and then loosely by DFT, which in a few left the potential's cell as it was.", "A label such as H1 counts that element's sites, in the structure's order.", "The formation energy is relative to fcc Ca, H₂ molecules, α-rhombohedral B and O₂ molecules.", "The gap in r²SCAN+rVV10 is typically 20 to 30% too narrow, by our tests."], "caution": "Some of these results are doubtful; see the notes after them.", "values": {"formation_energy_eV_per_atom": -2.396, "energy_above_hull_meV_per_atom": 8, "cohesive_energy_eV_per_atom": 6.04, "band_gap_eV": 6.05, "gap_is_direct": false, "least_direct_gap_eV": 6.12, "density_g_per_cm3": 2.39, "volume_Å3_per_atom": 9.41, "magnetic_order": "none", "dimensions_of_bonding": 2, "is_polar": false, "nearest_neighbours_Å": {"H–O": 0.96, "B–O": 1.34, "Ca–O": 2.36}, "neighbours": {"Ca": "9 O at 2.36 to 2.70 Å [1 more O at 3.32 Å]", "H1": "1 O at 0.96 Å, facing 1 O at 3.03 Å (O–H···O 118°, beyond van der Waals contact)", "H2 and H3": "1 O at 0.98 Å, facing 1 O at 1.77 to 1.78 Å (O–H···O 175 to 178°)", "B1 and B5": "4 O at 1.44 to 1.50 Å", "B2, B3 and B4": "3 O at 1.34 to 1.40 Å", "O1 and O6": "2 B at 1.37 to 1.50 Å (112 to 117° apart) and 2 Ca at 2.52 to 2.60 Å", "O2, O5, O8 and O10": "2 B at 1.34 to 1.48 Å (119 to 124° apart) and 1 Ca at 2.47 to 2.70 Å", "O3 and O9": "2 B at 1.35 to 1.45 Å (118 to 120° apart)", "O4": "2 H at 0.96 and 0.98 Å (107° apart) and 1 Ca at 2.36 Å", "O7": "1 H at 0.98 Å and 1 B at 1.37 Å"}, "shortest_distances_of_other_pairs_Å": {"Ca–B": 3.01, "Ca–Ca": 3.93}, "lowest_mixture_of_other_formulas": [{"formula": "Ca2B10O16[B(OH)3](OH)2·H2O", "space_group": "P2_1", "share_of_atoms": 0.829, "formation_energy_eV_per_atom": -2.37}, {"formula": "CaB3O4(OH)3", "space_group": "P2_1/c", "share_of_atoms": 0.092, "formation_energy_eV_per_atom": -2.328, "structure_is_from": "the Materials Project"}, {"formula": "CaB4O7", "space_group": "Pmn2_1", "share_of_atoms": 0.079, "formation_energy_eV_per_atom": -2.852, "structure_is_from": "the Materials Project"}], "energy_above_that_mixture_meV_per_atom": 8}, "measured": ["The calculation began from the structure of COD 1539976 (Kristallografiya 48, 608, 2003).", "Measured: volume 9.61 Å³/atom (diffraction)."], "structure": {"cell": {"a": 6.511, "b": 19.355, "c": 6.513, "beta": 119.4}, "sites": [["Ca", "4e", 0.1813, 0.1933, 0.0414], ["H", "4e", 0.1213, 0.0391, -0.0542], ["H", "4e", 0.1764, 0.5426, 0.093], ["H", "4e", 0.374, 0.0519, 0.1571], ["B", "4e", 0.0872, 0.155, 0.551], ["B", "4e", 0.2222, 0.6841, 0.3487], ["B", "4e", 0.3229, 0.6716, 0.0417], ["B", "4e", 0.3239, 0.0491, 0.6478], ["B", "4e", 0.4866, 0.6599, 0.7685], ["O", "4e", 0.0099, 0.1912, 0.3204], ["O", "4e", 0.0921, 0.6659, 0.8764], ["O", "4e", 0.1082, 0.0813, 0.5249], ["O", "4e", 0.2149, 0.0718, 0.0677], ["O", "4e", 0.2724, 0.6905, 0.5745], ["O", "4e", 0.3, 0.1884, 0.7257], ["O", "4e", 0.3337, 0.5217, 0.1632], ["O", "4e", 0.3902, 0.6721, 0.282], ["O", "4e", 0.4733, 0.5855, 0.7393], ["O", "4e", 0.5023, 0.6781, 0.9968]], "relaxed_in": "r²SCAN+rVV10", "before_relaxation": {"source": "a measured one from the Crystallography Open Database", "space_group": "P2_1/c", "cell": {"a": 6.53, "b": 19.613, "c": 6.53, "beta": 119.21}, "sites": [["Ca", "4e", 0.1815, 0.1932, 0.0507], ["H", "4e", 0.11, 0.052, 0.07], ["H", "4e", 0.19, 0.533, 0.08], ["H", "4e", 0.33, 0.047, 0.11], ["B", "4e", 0.088, 0.1551, 0.56], ["B", "4e", 0.224, 0.6836, 0.3367], ["B", "4e", 0.312, 0.6718, 0.027], ["B", "4e", 0.324, 0.0509, 0.655], ["B", "4e", 0.487, 0.6602, 0.7576], ["O", "4e", 0.0078, 0.1913, 0.3285], ["O", "4e", 0.0914, 0.6657, 0.8683], ["O", "4e", 0.1092, 0.0828, 0.5309], ["O", "4e", 0.204, 0.0732, 0.088], ["O", "4e", 0.2739, 0.6903, 0.5618], ["O", "4e", 0.298, 0.1883, 0.7336], ["O", "4e", 0.3349, 0.5188, 0.1608], ["O", "4e", 0.3896, 0.6721, 0.2682], ["O", "4e", 0.4752, 0.5867, 0.7271], ["O", "4e", 0.4984, 0.6789, 0.983]]}}, "notes_on_the_results": {"notes": ["Through its 9 O, Ca shares edges with 2 Ca and 4 B, and corners with 8 B. Through its 3 to 4 O, each B shares edges with 0 to 2 Ca, and corners with 0 to 4 Ca and 2 to 4 B (B–O–B 112 to 124°).", "The strongest bonds, judged by their lengths, form layers, and the shortest contact between those is H–O at 1.77 Å. Between atoms other than H it is O–O at 2.76 Å.", "Started from a learned potential's guess instead, DFT ends with 4 of the 76 atoms over 0.15 Å from the places that are given, by up to 1.32 Å for H. That is 31 meV lower for all 76 atoms together.", "No moments survive from a start with parallel spins.", "The band gap is indirect, from the zone-boundary point k = (0.5, 0, 0) to Γ. The least direct gap lies at Γ. Here k is in the reciprocal axes of the conventional cell."]}, "run_times": {"relaxation_and_ground_state": ["The learned potential PET-MAD, first guess at the structure, which DFT may not use (76 atoms): 50 s on 4 vCPUs (AMD EPYC).", "r²SCAN+rVV10 single point, 2 runs (76 atoms, 12 k-points, spin-polarised): 18 to 22 s each on 16 vCPUs (AMD EPYC).", "r²SCAN+rVV10 relaxation, 6 runs (76 atoms): from 11 s (9 k-points, 3 steps) to 34 s (72 k-points, 2 steps) on 16 vCPUs (AMD EPYC), summing to 2.6 min.", "r²SCAN+rVV10 single point with band energies, 3 runs (76 atoms, 12 k-points): from 17 s (bands at 10 k-points) to 36 s (bands at 54 k-points) on 16 vCPUs (AMD EPYC), summing to 76 s.", "Together these used 76 vCPU-minutes."]}}